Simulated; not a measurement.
{"formula": "As2S3O12", "space_group": "P2_1/c", "property": "electric field gradients and quadrupole couplings", "method": {"name": "r²SCAN+rVV10", "program": "dft", "known_error": "In our tests on 74 crystals, 83 quadrupole couplings of various elements lay typically 10% from the measured ones, and within 25% four times in five, though small ones can be far off."}, "notes": ["The gradients are for atoms at rest. Vzz is the tensor's principal value of largest size. A coupling is the size of eQVzz/h, for the isotope's tabulated quadrupole moment Q (Stone, IAEA, INDC(NDS)-0833, 2021). A site's number counts its element's sites in the structure's order.", "The remaining notes are on the crystal's structure and ground state.", "The gap in r²SCAN+rVV10 is typically 20 to 30% too narrow, by our tests."], "structure": {"cell": {"a": 9.371, "b": 5.201, "c": 19.01, "beta": 89.76}, "sites": [["As", "4e", 0.1251, 0.1803, 0.3686], ["As", "4e", 0.3718, 0.2517, 0.1288], ["S", "4e", 0.1424, 0.5805, 0.6842], ["S", "4e", 0.1969, 0.0501, 0.5139], ["S", "4e", 0.4209, 0.1448, 0.8489], ["O", "4e", -0.0004, 0.5552, 0.6424], ["O", "4e", 0.1081, 0.0531, 0.5761], ["O", "4e", 0.1417, 0.2371, 0.9635], ["O", "4e", 0.156, 0.6676, 0.2125], ["O", "4e", 0.1511, 0.1382, 0.2303], ["O", "4e", 0.2174, 0.6831, 0.9761], ["O", "4e", 0.2624, 0.0709, 0.8454], ["O", "4e", 0.253, 0.5414, 0.6241], ["O", "4e", 0.3449, 0.1633, 0.5359], ["O", "4e", 0.4282, 0.1001, 0.3789], ["O", "4e", 0.4912, 0.095, 0.7833], ["O", "4e", 0.4793, 0.5521, 0.4037]], "relaxed_in": "r²SCAN+rVV10", "starting_structure": "a measured one from the Crystallography Open Database"}, "values": {"sites": {"As1": {"Vzz_1e21_V_per_m2": -23.5, "asymmetry": 0.18, "Vzz_axis": "at 47° to its shortest bond (to O)", "isotope": "75As", "quadrupole_coupling_size_MHz": 177, "highest_NQR_line_MHz": 88.9}, "As2": {"Vzz_1e21_V_per_m2": -24.2, "asymmetry": 0.14, "Vzz_axis": "at 52° to its shortest bond (to O)", "isotope": "75As", "quadrupole_coupling_size_MHz": 182, "highest_NQR_line_MHz": 91.2}, "S1": {"Vzz_1e21_V_per_m2": -7.24, "asymmetry": 0.5, "isotope": "33S", "quadrupole_coupling_size_MHz": 12.2, "highest_NQR_line_MHz": 6.32}, "S2": {"Vzz_1e21_V_per_m2": -7.08, "asymmetry": 0.45, "isotope": "33S", "quadrupole_coupling_size_MHz": 11.9, "highest_NQR_line_MHz": 6.14}, "S3": {"Vzz_1e21_V_per_m2": -6.17, "asymmetry": 0.51, "isotope": "33S", "quadrupole_coupling_size_MHz": 10.4, "highest_NQR_line_MHz": 5.4}, "O1": {"Vzz_1e21_V_per_m2": 15.4, "asymmetry": 0.58, "isotope": "17O", "quadrupole_coupling_size_MHz": 9.53, "highest_NQR_line_MHz": 2.7}, "O2": {"Vzz_1e21_V_per_m2": 12.7, "asymmetry": 0.1, "isotope": "17O", "quadrupole_coupling_size_MHz": 7.84, "highest_NQR_line_MHz": 2.35}, "O3": {"Vzz_1e21_V_per_m2": 14.6, "asymmetry": 0.57, "isotope": "17O", "quadrupole_coupling_size_MHz": 9.05, "highest_NQR_line_MHz": 2.57}, "O4": {"Vzz_1e21_V_per_m2": 11.7, "asymmetry": 0.11, "isotope": "17O", "quadrupole_coupling_size_MHz": 7.25, "highest_NQR_line_MHz": 2.17}, "O5": {"Vzz_1e21_V_per_m2": 12.4, "asymmetry": 0.06, "isotope": "17O", "quadrupole_coupling_size_MHz": 7.67, "highest_NQR_line_MHz": 2.3}, "O6": {"Vzz_1e21_V_per_m2": 11.7, "asymmetry": 0.07, "isotope": "17O", "quadrupole_coupling_size_MHz": 7.24, "highest_NQR_line_MHz": 2.17}, "O7": {"Vzz_1e21_V_per_m2": 14.8, "asymmetry": 0.63, "isotope": "17O", "quadrupole_coupling_size_MHz": 9.16, "highest_NQR_line_MHz": 2.58}, "O8": {"Vzz_1e21_V_per_m2": 14.4, "asymmetry": 0.58, "isotope": "17O", "quadrupole_coupling_size_MHz": 8.89, "highest_NQR_line_MHz": 2.52}, "O9": {"Vzz_1e21_V_per_m2": 15.0, "asymmetry": 0.63, "isotope": "17O", "quadrupole_coupling_size_MHz": 9.29, "highest_NQR_line_MHz": 2.61}, "O10": {"Vzz_1e21_V_per_m2": 12.4, "asymmetry": 0.09, "isotope": "17O", "quadrupole_coupling_size_MHz": 7.69, "highest_NQR_line_MHz": 2.3}, "O11": {"Vzz_1e21_V_per_m2": 12.0, "asymmetry": 0.12, "isotope": "17O", "quadrupole_coupling_size_MHz": 7.44, "highest_NQR_line_MHz": 2.23}, "O12": {"Vzz_1e21_V_per_m2": 14.8, "asymmetry": 0.69, "isotope": "17O", "quadrupole_coupling_size_MHz": 9.16, "highest_NQR_line_MHz": 2.55}}}, "ground_state": {"method": "r²SCAN+rVV10", "program": "dft", "energy_above_hull_meV_per_atom": 0, "magnetic_order": "none"}, "notes_on_the_results": {"notes": ["By Löwdin's projections, As1's p orbital along the axis of Vzz holds 0.81 electrons, and the two across it 0.52 each on average; As2's p orbital along the axis of Vzz holds 0.82 electrons, and the two across it 0.52 each on average. These counts move charge from anions to cations, so they compare only between sites with like neighbours, and to about 0.03 electron. In our tests such counts followed large changes of a gradient, but not always those of about 10%."]}, "run_times": {"this_property": ["r²SCAN+rVV10 single point with electric field gradients (68 atoms, 40 k-points): 50 s on 16 vCPUs (AMD EPYC).", "r²SCAN+rVV10 single point (68 atoms, 40 k-points): 72 s on 16 vCPUs (AMD EPYC).", "Together these used 33 vCPU-minutes."]}}